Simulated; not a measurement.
{"formula": "Tl2YNpO8", "space_group": "Cmmm", "property": "relaxed structure and formation energy", "method": {"name": "r²SCAN", "program": "dft", "known_error": "On compounds of Pa to Cm in our tests, with or without rVV10, it missed over 50 measured formation enthalpies by 0.07 to 0.08 eV per atom and 147 volumes by 2.2% on average."}, "notes": ["A learned potential took the relaxation's first steps, and DFT finished it. No distortion of lower symmetry was looked for, except any that an order of spins or orbitals brings, so the crystal may be unstable against one.", "The values with spin–orbit coupling rest on a further run, with no atom moved. All the others leave it out. With Pa to Cm we haven't tested the coupling's effect on the formation energy against measurement, and it can differ much between functionals and between programs.", "The hull is built from a list of measured and predicted phases of these elements, in the same method. Most of those were relaxed by a learned potential and then loosely by DFT, which in a few left the potential's cell as it was.", "In our tests the cohesive energies of 22 transition metals missed by 0.4 eV per atom on average, and a compound carries its elements' errors in proportion.", "In our tests the cohesive energies of Th to Cm missed by up to 1 eV per atom.", "Without spin–orbit coupling, which lowers free atoms of Tl, Pb, Bi and Po, the cohesive energy is too high.", "A label such as O1 counts that element's sites, in the structure's order.", "Our list of phases has no other structure of this formula, so none was compared.", "Neptunium has no stable isotope, so this crystal is radioactive.", "Where empty 5f levels set the gap, that in r²SCAN can be far narrower than a hybrid functional's, and we haven't tested it against measurement.", "With spin–orbit coupling a gap in r²SCAN is usually too narrow, so it needn't be nearer the real one than the gap without."], "values": {"formation_energy_eV_per_atom": -2.079, "energy_above_hull_meV_per_atom": 76, "cohesive_energy_eV_per_atom": 5.03, "band_gap_eV": 0.72, "gap_is_direct": true, "least_direct_gap_eV": 0.72, "density_g_per_cm3": 7.99, "volume_Å3_per_atom": 14.95, "magnetic_order": "none", "formation_energy_with_spin_orbit_eV_per_atom": -2.094, "band_gap_with_spin_orbit_eV": 0.55, "least_direct_gap_with_spin_orbit_eV": 0.61, "dimensions_of_bonding": 3, "is_polar": false, "nearest_neighbours_Å": {"Np–O": 1.97, "Tl–O": 2.18, "Y–O": 2.18}, "neighbours": {"Tl": "6 O (2 at 2.18, 2 at 2.25 and 2 at 2.43 Å) [TlO₆ octahedron, uneven bonds, angles 79 to 100°]", "Y": "6 O (2 at 2.18 and 4 at 2.30 Å) [YO₆ octahedron, angles 68 to 112°]", "Np": "6 O (4 at 1.97 and 2 at 2.12 Å) [NpO₆ octahedron, angles 82 to 98°]", "O1": "1 Y at 2.18 Å and 2 Tl at 2.18 Å", "O2": "1 Np at 2.12 Å and 2 Tl at 2.25 Å", "O3": "1 Np at 1.97 Å, 1 Y at 2.30 Å and 1 Tl at 2.43 Å"}, "shortest_distances_of_other_pairs_Å": {"Tl–Tl": 3.35, "Y–Np": 3.4, "Tl–Y": 3.94, "Tl–Np": 3.96}, "lowest_mixture_of_other_formulas": [{"formula": "Tl2O3", "space_group": "Ia-3", "share_of_atoms": 0.417, "formation_energy_eV_per_atom": -0.783, "structure_is_from": "the Materials Project"}, {"formula": "Y2NpO6", "space_group": "P4_2/mnm", "share_of_atoms": 0.375, "formation_energy_eV_per_atom": -3.552, "structure_is_from": "Alexandria"}, {"formula": "NpO3", "space_group": "I4/mcm", "share_of_atoms": 0.167, "formation_energy_eV_per_atom": -2.971, "structure_is_by_analogy": true}, {"formula": "O2", "space_group": "C2/m", "share_of_atoms": 0.042, "formation_energy_eV_per_atom": -0.028, "structure_is_from": "the Materials Project"}], "energy_above_that_mixture_meV_per_atom": 76}, "structure": {"cell": {"a": 7.13, "b": 7.404, "c": 6.796}, "sites": [["Tl", "4k", 0, 0, 0.2468], ["Y", "2b", 0.5, 0, 0], ["Np", "2c", 0.5, 0, 0.5], ["O", "4g", 0.1948, 0, 0], ["O", "4h", 0.2024, 0, 0.5], ["O", "8n", 0, 0.3263, 0.2809]], "relaxed_in": "r²SCAN", "before_relaxation": {"source": "a calculated one from the Alexandria database", "space_group": "Cmmm", "cell": {"a": 7.227, "b": 7.563, "c": 6.842}, "sites": [["Tl", "4k", 0, 0, 0.2471], ["Y", "2b", 0.5, 0, 0], ["Np", "2c", 0.5, 0, 0.5], ["O", "4g", 0.1956, 0, 0], ["O", "4h", 0.2036, 0, 0.5], ["O", "8n", 0, 0.3282, 0.2809]]}}, "notes_on_the_results": {"notes": ["Through its 6 O, Tl shares edges with 2 Tl, and corners with 4 Y and 4 Np. Through its 6 O, Y shares edges with 2 Np, and corners with 8 Tl. Through its 6 O, Np shares edges with 2 Y, and corners with 8 Tl.", "The formation energy is relative to hcp Tl, hcp Y (ferromagnetic in r²SCAN, unlike the real metal; the moments lower that metal by about 40 meV per Y atom), α-Np and O₂ molecules.", "No moments survive from a start with parallel spins.", "The band gap is direct, at a point near k = (0.5, 0, 0). The conduction bands are as low at a point near k = (0.73, 0, 0), to within 0.01 eV. Here k is in the reciprocal axes of the conventional cell.", "Spin–orbit coupling changes the gap by at most a third, and on average narrows the direct gaps by under a third of the least one, so the bands are taken not to be inverted by it."]}, "run_times": {"relaxation_and_ground_state": ["The learned potential PET-OMat, first guess at the structure, which DFT may not use (12 atoms): 9 s on 4 vCPUs (AMD EPYC).", "r²SCAN single point, 4 runs (12 atoms): from 11 s (72 k-points) to 55 s (60 k-points, spin-polarised) on 4 vCPUs (Intel Xeon), summing to 2.0 min.", "r²SCAN single point (12 atoms, 60 k-points, spin-polarised): 20 s on 16 vCPUs (AMD EPYC).", "r²SCAN relaxation (12 atoms, 96 k-points, 8 steps): 81 s on 4 vCPUs (Intel Xeon).", "r²SCAN single point with band energies (12 atoms, 144 k-points, bands at 141 k-points): 14 s on 16 vCPUs (Intel Xeon).", "r²SCAN single point with band energies (12 atoms, 144 k-points, bands at 44 k-points): 34 s on 4 vCPUs (Intel Xeon).", "r²SCAN+SOC single point with band energies, 2 runs (12 atoms, 72 k-points): 33 s (bands at 14 k-points) and 86 s (with a search for the band edges over many further k-points) on 16 vCPUs.", "Together these used 57 vCPU-minutes."]}}